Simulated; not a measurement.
{"material": "amorphous ZrSiO₄", "nominal_atomic_percent": {"O": 66.67, "Si": 16.67, "Zr": 16.67}, "how_its_cells_were_made": "The learned potential PET-MAD-S 1.6 cooled 6 melts of about 102 atoms (starting temperature 4000 to 4100 K) at 88 to 91 K/ps, with its pressure corrected to DFT's, to 45% of their starting temperature, and then to 300 K in a few ps. VASP, in r²SCAN+rVV10 without spin, then relaxed each glass's atoms and volume at 0 K. Springs kept the hot anions from pairing. So fast a quench leaves more disorder than a real glass has, and the composition may really crystallise or unmix.", "cells": 6, "density": {"method": "The volume that VASP's r²SCAN+rVV10 gave after the learned potential's quench.", "known_error": "It was 4% from the measured density (root mean square) in 45 oxide glasses and dense films.", "g_per_cm3": 3.81}, "thermal_conductivity": {"method": "Calculated by the harmonic theory of Allen and Feldman, in r²SCAN+rVV10 without spin, by our plane-wave PAW DFT code. That relaxed each cell's atoms again at its volume, to 0.003 eV/Å, and found its force constants by perturbation theory, at 500 eV and Γ. They were interpolated to 4×4×4 wavevectors, with the long-ranged forces of the Born charges. A mode's diffusivity sums its couplings to the others by the heat flux, and we gave that sum's delta function a Gaussian's standard deviation of 1.3 meV, which is four spacings of the lower half of the modes. The modes have Bose–Einstein statistics, and the structure is frozen at every temperature. Anharmonicity, the long free paths of sound waves, any electrons' heat and a film's interfaces are left out.", "known_error": "It usually reads low, and it failed its check on films. For about 55 bulk oxide glasses at room temperature, it gave a median 0.8 of the measured value, and 0.65 to 1.1 for eight in ten. About a quarter of those were measured as diffusivities, which we multiplied by our own heat capacities. For 19 oxide and nitride films the median was 0.8 too, but that range was 0.5 to 1.6, and it predicted the changes between one laboratory's films no better than assuming none. In–Zn and In–Ga–Zn oxides read 0.45 to 0.75, and no oxide of Hf or Zr could be checked. Other temperatures are nearly unchecked, and the cold values can be much lower still, as Si₃N₄'s was at 100 K.", "numerical_tests": "In tests on three to fourteen oxide cells each, other k-points, a higher cutoff or HSE06 moved the value at 300 K by under 2%. Twice the atoms moved Al₂O₃'s by 2%, and SiO₂'s by −1 ± 8%. VASP's force constants, with our own sum, agreed within 3% in two cells.", "cautions": ["Some of these results are doubtful; see the notes after them."], "at_300_k_w_per_m_k": 0.77, "its_standard_error_over_the_cells": 0.01, "by_cell_at_300_k_w_per_m_k": {"1": 0.766, "2": 0.738, "3": 0.747, "4": 0.801, "5": 0.81, "6": 0.759}, "thermal_diffusivity_at_300_k_mm2_per_s": 0.369, "by_temperature_w_per_m_k": {"100 K": 0.397, "150 K": 0.542, "200 K": 0.643, "250 K": 0.716, "300 K": 0.77, "400 K": 0.844, "500 K": 0.889, "600 K": 0.917}, "notes_on_the_results": {"cautions": ["In cells 3, 4 and 5, some interpolated modes away from Γ are imaginary, and are left out."]}}, "minimum_thermal_conductivity": {"method": "Cahill and Pohl's formula, for comparison, with the speeds of sound from Voigt's averages of VASP's r²SCAN+rVV10 elastic constants. For those a learned potential proposed how the ions follow a strain.", "known_error": "For about 75 oxides and nitrides, the value at 300 K was a median 1.0 times the measured one, and 0.7 to 1.6 for eight in ten. Such cells' Young's moduli average about a fifth under the measured ones, so the speeds are probably a tenth low.", "longitudinal_and_transverse_speeds_km_per_s": [5.43, 3.05], "at_300_k_w_per_m_k": 1.0, "at_high_temperature_w_per_m_k": 1.1}, "thermodynamics": {"method": "Our harmonic sums over the same r²SCAN+rVV10 modes of our DFT code, at constant volume.", "known_error": "They weren't checked against measurements. They leave out anharmonicity, expansion, the glass transition and the configurational entropy.", "heat_capacity_j_per_g_k": {"100 K": 0.208, "150 K": 0.324, "200 K": 0.417, "250 K": 0.491, "300 K": 0.549, "400 K": 0.631, "500 K": 0.683, "600 K": 0.717}, "vibrational_entropy_at_300_k_j_per_k_and_mole_of_atoms": 16.5, "zero_point_energy_mev_per_atom": 86.2}, "vibrations": {"method": "Our sums over the same harmonic r²SCAN+rVV10 modes and Allen–Feldman diffusivities of our DFT code, with the cells pooled. A participation ratio is 1 where all atoms share a mode's energy equally.", "known_error": "They weren't checked against measurements. In four cells of various glasses, VASP's wavenumbers agreed within about 5 cm⁻¹ (root mean square). So small a cell describes the lowest band poorly, and overstates a localised mode's participation ratio.", "columns": ["per cent of the modes", "their mean diffusivity in mm²/s", "per cent of the conductivity at 300 K", "their mean participation ratio at Γ", "per cent of the infrared intensity at Γ, by the Born charges of every cell"], "by_wavenumber_per_cm": {"0 to 100": [6.2, 0.759, 18.9, 0.31, 0.5], "100 to 200": [15.2, 0.505, 29.6, 0.39, 2.8], "200 to 300": [15.4, 0.362, 20.1, 0.41, 6.7], "300 to 400": [13.6, 0.264, 11.5, 0.39, 12.0], "400 to 500": [12.0, 0.248, 8.3, 0.36, 13.4], "500 to 600": [10.1, 0.243, 5.7, 0.32, 11.0], "600 to 700": [5.0, 0.226, 2.2, 0.21, 5.9], "700 to 800": [4.8, 0.124, 0.9, 0.14, 5.5], "800 to 900": [4.1, 0.119, 0.6, 0.11, 9.5], "900 to 1000": [6.1, 0.182, 1.0, 0.15, 15.5], "1000 to 1100": [5.2, 0.261, 0.9, 0.16, 12.6], "1100 to 1200": [2.1, 0.238, 0.3, 0.07, 4.5], "1200 to 1300": [0.1, 0.043, 0.0, 0.03, 0.1]}}, "dielectric_response": {"method": "Perturbation theory in r²SCAN+rVV10 by our DFT code, on a shifted 2×2×2 mesh, with the ions' part from the harmonic modes at Γ. One soft mode can dominate that part in a cell, so these are medians over every cell.", "known_error": "These weren't themselves checked against measurements. In 356 oxide cells both constants were a median 2% above those of a method in VASP, whose static constant erred by about 25% against measured oxides. That one was 1.6 to 1.8 times too high for five of nine films with much La or Zr, and only 0.4 to 0.6 of the four highest measured constants, those of Nb₂O₅, SrTa₂O₆, LaLuO₃ and a bismuth borate.", "electronic_dielectric_constant": 3.31, "static_dielectric_constant": 11.7, "mean_born_charges_e": {"O": -2.08, "Si": 3.53, "Zr": 4.78}}, "run_times": ["r²SCAN+rVV10 relaxation, perturbation theory with a field and Allen–Feldman sums in our DFT code, 6 runs (102 atoms): 445 to 595 s each on 16 vCPUs (AMD EPYC)."]}